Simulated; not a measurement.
{"series": "Loss of Cl from MoCl4Z2 (Z neutral) as a radical, in the gas", "what_changes": "the ligand Z, which stays", "about": "These values are gathered from the members' own records, and the series may have further members that aren't given here. A pair of members is compared in the methods that have both. The methods disagree on it if two put it in opposite orders, each by more than any stated margin, and it's otherwise too close to tell if one is within that margin. Signs are counted likewise. A percentage is null where the mean size is within the margin. Agreement between methods doesn't show that they're right.", "quantities": [{"quantity": "the reaction's enthalpy at 298 K, in kJ/mol", "methods_and_checks": ["Single points, in Gaussian bases, on PBE0-D3(BJ) structures, with shared vibrational and spin–orbit terms. CCSD(T) is in a triple-zeta basis, with MP2's correction to quadruple zeta. A member may never have been made. The check that follows covers only the members that are marked as within it. On 30 measured transition metals' bond enthalpies (nearly all to F, Cl or methyl, and none of them to Zr or Hf), ωB97M-V is off by a mean of 18 kJ/mol (4.8%), and passes the marks that were set beforehand."], "members": [{"member": "MoCl4(PMe3)2 (Z = PMe3, trimethylphosphine)", "note": "It's within the check.", "ωB97M-V": 306.9, "PBE0-D3(BJ)": 312.1, "r²SCAN-D4": 327.6, "ωB97M(2)": 320.4}, {"member": "MoCl4(NCMe)2 (Z = NCMe, acetonitrile)", "note": "It's within the check. In ωB97M-V the doublet of MoCl3(NCMe)2 is only 17 kJ/mol higher, which is too little to be sure of its spin.", "ωB97M-V": 272.2, "PBE0-D3(BJ)": 282.0, "r²SCAN-D4": 300.6, "ωB97M(2)": 284.5, "CCSD(T)": 273.0}, {"member": "MoCl4(thf)2 (Z = thf, tetrahydrofuran)", "note": "It's within the check.", "ωB97M-V": 276.7, "PBE0-D3(BJ)": 290.7, "r²SCAN-D4": 310.7, "ωB97M(2)": 291.8}], "agreement": {"margin": 4.0, "all methods": {"on_each_member's_sign": {"agree": 3, "disagree": 0}, "on_each_pair's_order": {"agree": 3, "disagree": 0}}, "PBE0-D3(BJ) against ωB97M-V": {"on_each_member's_sign": {"agree": 3, "disagree": 0}, "on_each_pair's_order": {"agree": 3, "disagree": 0}, "mean_difference": 9.67, "mean_absolute_difference_as_percent_of_the_mean_size": 3.4, "mean_absolute_difference_in_changes_between_members_as_percent_of_their_mean_size": 25.4}, "r²SCAN-D4 against ωB97M-V": {"on_each_member's_sign": {"agree": 3, "disagree": 0}, "on_each_pair's_order": {"agree": 3, "disagree": 0}, "mean_difference": 27.7, "mean_absolute_difference_as_percent_of_the_mean_size": 9.7, "mean_absolute_difference_in_changes_between_members_as_percent_of_their_mean_size": 38.3}, "ωB97M(2) against ωB97M-V": {"on_each_member's_sign": {"agree": 3, "disagree": 0}, "on_each_pair's_order": {"agree": 3, "disagree": 0}, "mean_difference": 13.6, "mean_absolute_difference_as_percent_of_the_mean_size": 4.8, "mean_absolute_difference_in_changes_between_members_as_percent_of_their_mean_size": 8.1}}}, {"quantity": "the length of the bond that breaks, in Å", "methods_and_checks": ["Relaxed in PBE0-D3(BJ), in the DFT code. On 33 measured gas-phase bond lengths, PBE0-D3(BJ) is off by a mean of 0.009 Å (0.5%), and passes the marks that were set beforehand."], "members": [{"member": "MoCl4(PMe3)2 (Z = PMe3, trimethylphosphine)", "PBE0-D3(BJ)": 2.349}, {"member": "MoCl4(NCMe)2 (Z = NCMe, acetonitrile)", "PBE0-D3(BJ)": 2.331}, {"member": "MoCl4(thf)2 (Z = thf, tetrahydrofuran)", "PBE0-D3(BJ)": 2.358}]}]}